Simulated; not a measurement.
{"formula": "BaMn3(PO4)3", "space_group": "Imma", "property": "magnetic ordering temperature, exchange couplings and magnons", "method": {"name": "r²SCAN+U (U = 1.7 eV on Mn) fit to collinear orders' energies, with a classical Monte Carlo", "program": "The DFT code and UppASD 6.0.2", "known_error": "On oxides and fluorides with a U it was mostly too low, and came within a quarter of the measured ordering temperature for 7 of 9 in our first test but only 1 of 11 in a second, where it gave 0.1 to 2 times the measured one, and it was far too high for a ferromagnetic iodide."}, "notes": ["These values belong to the calculated collinear order, which may well not be the real one, and another order would have others.", "The couplings are from the energies of collinear orders, with the relaxed crystal held. 21 runs were made, in cells of up to 76 atoms. The k-meshes have 18 to 45 points.", "The model leaves out anisotropy, which can hold a collinear order against a small gain.", "The Curie–Weiss temperature is much rougher than an ordering temperature, and can have the wrong sign where couplings compete.", "A coupling's neighbours are the number of such pairs that an atom of its first site has, on average.", "With a U the couplings and magnons may still be too strong. Classical spins order too low, which can hide that in the temperature.", "An element's sites are numbered as they come in the structure.", "The remaining notes are on the crystal's structure and ground state.", "In our tests on oxides of divalent Mn or Ni, the gap in r²SCAN with a U was mostly too narrow, by up to 1.8 eV.", "r²SCAN+U can choose the wrong magnetic order, or give one to a crystal that really has none."], "caution": "Some of these results are doubtful; see the notes after them.", "structure": {"cell": {"a": 10.407, "b": 14.005, "c": 6.729}, "sites": [["Ba", "4e", 0, 0.25, 0.3871], ["Mn", "4a", 0, 0, 0], ["Mn", "8g", 0.25, 0.6322, 0.25], ["P", "4e", 0, 0.25, 0.8995], ["P", "8g", 0.25, 0.0707, 0.25], ["O", "8h", 0, 0.1598, 0.0263], ["O", "8i", 0.1183, 0.25, 0.7581], ["O", "16j", 0.1381, 0.0018, 0.7999], ["O", "16j", 0.2113, 0.1304, 0.4287]], "relaxed_in": "r²SCAN+U (U = 1.7 eV on Mn)", "starting_structure": "a measured one from the Crystallography Open Database"}, "values": {"curie_temperature_K": null, "mean_field_temperature_K": null, "curie_weiss_temperature_K": 79, "model_keeps_the_order": false, "magnon_bandwidth_meV": null, "mean_spins_with_what_they_induce_μB": {"Mn1": 4.0, "Mn2": 5.0}, "chief_couplings": [{"pair": "Mn2–Mn2", "distance_Å": 3.3, "neighbours": 1, "J_meV": 0.29}, {"pair": "Mn2–Mn2", "distance_Å": 5.0, "neighbours": 2, "J_meV": -0.3}, {"pair": "Mn2–Mn2", "distance_Å": 5.2, "neighbours": 2, "J_meV": -0.24}, {"pair": "Mn2–Mn2", "distance_Å": 6.73, "neighbours": 2, "J_meV": -0.36}, {"pair": "Mn2–Mn2", "distance_Å": 7.22, "neighbours": 2, "J_meV": -0.3}, {"pair": "Mn1–Mn2", "distance_Å": 3.61, "neighbours": 4, "J_meV": 9.0}, {"pair": "Mn1–Mn2", "distance_Å": 5.97, "neighbours": 4, "J_meV": 0.15}, {"pair": "Mn1–Mn1", "distance_Å": 6.2, "neighbours": 4, "J_meV": 0.7}, {"pair": "Mn1–Mn1", "distance_Å": 7.0, "neighbours": 2, "J_meV": -1.7}]}, "ground_state": {"method": "r²SCAN+U", "program": "dft", "energy_above_hull_meV_per_atom": 0, "magnetic_order": "ferromagnetic", "kind_of_order_is_decided_in_this_method": false}, "notes_on_the_results": {"notes": ["They are fitted to E = −Σ J e·e over pairs of unit vectors, so a positive J favours parallel spins. There are 14 couplings, out to 7.5 Å, which take in those of longer bonds. Of the couplings, 5 are too small to tell from none, and taken as none. The fit misses the energies by 0.07 meV per spin, where those energies span 25 meV per spin. One of the orders lies 0.88 meV per spin below the calculated order.", "All of one atom's couplings add up to: Mn1 +36.1, Mn2 +16.2 meV.", "Cooled in UppASD, the model ends in another collinear order, 0.93 meV per spin below this order. That gain is 7.5% of the cooled state's energy. In that state the Mn2–Mn2 pairs at 3.30 Å that are parallel in this order have a mean cosine of −1.00, and the Mn1–Mn1 pairs at 7.00 Å that are parallel in this order have a mean cosine of −1.00.", "In a classical Monte Carlo (UppASD) the cooled state orders at 53 K, against 108 K in mean field. Since that state isn't the collinear order that was calculated, neither of its temperatures is given as a value.", "With the same couplings, quantum spins that all had one S would have mean-field and Curie–Weiss temperatures (S + 1)/S times as large as these classical ones. But the model's moments differ in size, and if the real spins do too, no such factor holds.", "The remaining notes are on the crystal's structure and ground state.", "The magnetic order is undecided, since the lowest states are too close to rank with confidence.", "The gap depends on the order: in r²SCAN+U and on the same k-points, another state, with opposed spins and no net moment, has a gap that is 0.09 eV wider."]}, "run_times": {"this_property": ["r²SCAN+U single point, 21 runs (spin-polarised): from 23 s (38 atoms, 45 k-points) to 88 s (76 atoms, 3×3×3 k-mesh) on 16 vCPUs (AMD EPYC), summing to 17 min.", "UppASD, classical Heisenberg Monte Carlo temperature scan with the model's ground state (6 spins and 40 couplings per cell, supercells of some thousands of spins): 45 s on 16 vCPUs (AMD EPYC).", "Together these used 4.7 vCPU-hours."]}}